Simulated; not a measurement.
{"material": "I4/mmm In(110) on I4/mcm Mo₅Si₃(110)", "family": "joints between two conductors", "design": {"substrate": "Mo5Si3", "film": "In", "fit": 1}, "method": "One abrupt interface between two stoichiometric slabs in vacuum, at 0 K, with the film strained to the substrate. Indices are on the axes of each space group's standard setting. Each crystal was relaxed beforehand in r²SCAN+rVV10 in VASP. The learned potential PET-MAD ranked its faces and endings, and with D3 chose the arrangement, and but for magnetic metals and some other magnets set the film's thinning and inner displacements and each slab's far face, which DFT holds as they are. r²SCAN+rVV10 in our DFT code (PAW, 480 eV, dipole correction) relaxed up to 6 Å on each side of the interface, and the same atoms of each slab alone, for up to three pairs of endings. The values are those of the pair with the highest work of separation less the cost of its two cuts, which is the potential's less what the bare slabs gain in DFT.", "check_against_measurements": {"summary": "The works were compared with published values for 30 pairs. The 6 pairs of solid elements, whose values rest on estimated surface energies, were 0.27 J/m² off (root mean square), but the 24 of a metal on a carbide, nitride or boride, mostly measured as liquid drops and then raised by 28% (the median by which the solid metals' calculated surface energies exceed their liquids' measured surface tensions), were 1.3 J/m² too high on average, and their differences hardly beat predicting none (1.15 against 1.26 J/m²). The work functions of 41 faces, nearly all of elements, were 0.31 eV off, and 0.11 eV too low on average. Works between other compounds, and the distance, are unchecked. About a fifth of the library was added after this comparison: most of its magnets, ordered alloys and semimetals, every crystal of over 24 atoms, and those with Pr, Nd or a noble gas.", "properties": {"work of separation": {"bar": "missed, with an error in a change of 1.18 J/m², against a bar of 0.45 and 1.44 for predicting no change", "least_change_taken_as_resolved": "1.45 J/m²"}, "contact potential": {"bar": "missed, with an error in a change of 0.41 eV, against a bar of 0.30 and 0.82 for predicting no change", "least_change_taken_as_resolved": "0.45 eV"}}}, "warnings": ["Nothing tests how far the two crystals would react in time, or whether this interface could be grown. Other faces, endings or oxygen contents can give very different values."], "caution": "Some of these results are doubtful; see the notes after them.", "substrate": {"formula": "Mo5Si3", "space_group": "I4/mcm", "face": "(110)", "cells_in_the_ending": 1, "outer_planes_before_relaxing": "Mo₂Si, Mo₂ at 1.0 Å, Mo₂Si₂ at 2.4 Å", "on_the_relaxed_bare_face": "each element's outermost atom lies at a depth of 0.0 Å for Si and 0.2 Å for Mo", "bare_work_function_eV": 4.57}, "film": {"formula": "In", "space_group": "I4/mmm", "face": "(110)", "cells_in_the_ending": 1, "outer_planes_before_relaxing": "In, In at 2.3 Å", "note": "The lattice lengths are the unstrained crystal's, and the bare levels the strained film's.", "bare_work_function_eV": 4.18}, "fit": "3 cells of In(110) on 1 of Mo₅Si₃(110), with [001] along [001], in 33.3 Å² and 47 atoms; the film is strained by +3.6% and −2.9% in the plane and −0.7% along its normal", "values": {"work_of_separation_J_per_m2": 2.4, "shortest_distance_across_A": 2.83, "contact_potential_eV": -0.38}, "standard_errors": {}, "definitions": {"work_of_separation_J_per_m2": "The energy to part the interface into two relaxed slabs, with the film still strained.", "shortest_distance_across_A": "The shortest distance between an atom of the substrate and one of the film.", "contact_potential_eV": "The film's work function less the substrate's, on the bare faces that join."}, "search": ["the learned potential PET-MAD, with D3's dispersion, relaxed 30 placings of 3 pairs of endings, and has a work of separation of 2.46 J/m² for this one", "Mo₅Si₃ ends, before relaxing and in one cell of its face, in Mo₂Si, Mo₂ at 1.0 Å, Mo₂Si₂ at 2.4 Å"], "other_endings": ["in the same DFT with Mo₅Si₃ ending in Si, Mo₂Si at 1.0 Å, Mo₂ at 2.0 Å (the cut goes through a plane of Si₂, and leaves it partly filled, with Si), which ranks 0.57 J/m² behind: contact potential −0.71 eV and work of separation 1.93 J/m², with a bare work function of 4.89 eV for Mo₅Si₃ and In–Si nearest across (its joined cell's furthest atom, of In, moved 1.56 Å; less sure, for a rearranged joined cell)", "in the same DFT with Mo₅Si₃ ending in Si₂, Mo₂Si at 1.0 Å, Mo₂ at 2.0 Å, which ranks 0.93 J/m² behind: contact potential −0.70 eV and work of separation 1.46 J/m², with a bare work function of 4.89 eV for Mo₅Si₃ and In–Si nearest across (its joined cell's furthest atom, of In, moved 0.50 Å)"], "bonding": "shortest distance across 2.83 Å (In–Mo, the film's atom first); contacts within 1.17 times their covalent radii and 0.7 Å of both atoms' shortest: In–Mo 24.0 per nm² at 2.83–3.33 Å", "structure": {"cell_A": [[4.892, 0.0, 0.0], [2.446, 6.812, 0.0], [0.0, 0.0, 38.4]], "symbols": "Si Si Mo Mo Si Mo Mo Mo Mo Si Si Mo Mo Si Mo Mo Si Si Mo Mo Si Mo Mo Mo Mo Si Si Mo Mo Si Mo Mo In In In In In In In In In In In In In In In", "substrate_atoms": 32, "positions_from_the_learned_potential_A": [[3.67, 0.0, 7.29], [1.22, 0.0, 7.3], [2.44, 4.76, 8.33], [2.45, 2.07, 8.33], [4.89, 3.41, 8.31], [4.89, 1.04, 9.3], [4.89, 5.78, 9.3], [3.67, 3.41, 10.7], [6.11, 3.41, 10.7], [2.45, 5.71, 10.69], [2.44, 1.11, 10.69], [4.89, 5.81, 12.05], [4.89, 1.0, 12.05], [4.89, 3.41, 12.96], [2.45, 2.05, 13.08], [2.45, 4.76, 13.08], [1.22, 0.0, 14.09], [3.67, 0.0, 14.09], [4.89, 4.77, 15.09], [4.89, 2.04, 15.09], [2.45, 3.4, 15.18], [2.44, 1.0, 16.13], [2.45, 5.81, 16.14], [1.23, 3.4, 17.46], [3.66, 3.4, 17.47], [4.89, 5.69, 17.49], [4.89, 1.12, 17.48], [2.44, 5.8, 18.79], [2.44, 1.01, 18.79], [2.45, 3.4, 19.76], [4.91, 2.07, 19.81], [4.92, 4.73, 19.81], [5.16, 3.42, 31.11], [5.16, 5.69, 28.77], [5.16, 3.43, 26.47], [5.32, 5.81, 24.06], [4.8, 3.41, 22.31], [2.71, 5.69, 31.11], [5.16, 1.15, 28.77], [2.71, 5.7, 26.47], [0.43, 1.01, 24.04], [2.57, 5.82, 21.6], [2.71, 1.15, 31.11], [2.71, 3.42, 28.77], [2.71, 1.16, 26.47], [2.57, 3.41, 24.22], [2.57, 0.96, 21.59]], "relaxed_positions_A": [[3.67, 0.0, 7.29], [1.22, 0.0, 7.3], [2.44, 4.76, 8.33], [2.45, 2.07, 8.33], [4.89, 3.41, 8.31], [4.89, 1.04, 9.3], [4.89, 5.78, 9.3], [3.67, 3.41, 10.7], [6.11, 3.41, 10.7], [2.45, 5.71, 10.69], [2.44, 1.11, 10.69], [4.89, 5.81, 12.05], [4.89, 1.0, 12.05], [4.89, 3.41, 12.96], [2.45, 2.05, 13.08], [2.45, 4.76, 13.08], [1.22, 0.0, 14.09], [3.67, 0.0, 14.09], [4.88, 4.77, 15.1], [4.89, 2.04, 15.1], [2.44, 3.41, 15.2], [2.44, 0.99, 16.15], [2.44, 5.82, 16.15], [1.23, 3.41, 17.46], [3.66, 3.41, 17.48], [4.88, 5.67, 17.5], [4.88, 1.14, 17.51], [2.43, 5.79, 18.76], [2.43, 1.02, 18.76], [2.43, 3.41, 19.78], [4.89, 2.12, 19.83], [4.89, 4.7, 19.83], [5.24, 3.38, 31.22], [5.24, 5.64, 28.89], [5.24, 3.38, 26.58], [5.48, 5.83, 24.09], [4.83, 3.41, 22.4], [2.79, 5.65, 31.22], [5.24, 1.1, 28.89], [2.79, 5.65, 26.58], [0.57, 0.96, 24.11], [2.58, 5.82, 21.59], [2.79, 1.11, 31.22], [2.79, 3.37, 28.89], [2.79, 1.11, 26.58], [2.64, 3.38, 24.37], [2.59, 1.01, 21.6]], "largest_force_eV_per_A": 0.033}, "notes_on_the_results": {"warnings": ["The calculated cell of In differs in shape from its measured one by over 5%, so the fit and the strains may not be the real crystal's.", "In the joined cell, through much of the slab of In, some distances between neighbours have changed by about 0.4 Å beyond any strain, so it may no longer have the structure that is named."]}, "run_times": ["structure search with the learned potential PET-MAD and D3 (47 atoms): 128 s on 16 vCPUs (AMD EPYC).", "r²SCAN+rVV10 relaxation of a slab in our DFT code, 7 runs (15 to 47 atoms): 15 to 304 s each on 16 vCPUs (AMD EPYC, Intel Xeon).", "r²SCAN+rVV10 single point of a slab in our DFT code, 7 runs (15 to 47 atoms): 23 to 89 s each on 16 vCPUs (AMD EPYC, Intel Xeon)."]}